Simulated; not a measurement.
{"fragment": "TiBr4", "formula": "TiBr4", "covered_by": "Ti*, 26 in the cell, or 19.0 a nm²", "face": "γ-TiAl(110)", "about": "Part of a network of reactions for the thermal atomic layer deposition of TiAl on itself. The slab was cut from the crystal at rev-vdW-DF2's lattice (a = 2.808, c = 4.064 Å), and is 8.4 Å thick, with its lowest 57% of atoms held and Al outermost. Its indices are those of the usual four-atom cell, whose a is √2 times that one. In rev-vdW-DF2 it had the lowest surface energy, by only 1 to 3%, of 8 endings of 5 low-index faces that aren't polar, each in its smallest cell, at chemical potentials midway between those of the film's equilibria with its two neighbouring solids. In rev-vdW-DF2's tests of this slab with Cl, CO and an adatom, a finer k-mesh than the energies' moved an energy of adsorption by up to 0.02 eV (1.3%), a wider cell (where the site was the same) by 0.02 eV (1.4%), and more held layers by 0.09 eV (6.0%), where the percentages are of those energies' mean size. The film is taken to be this form of the crystal, though it may grow in another, or be amorphous. The clean slab has no moment in rev-vdW-DF2, but r²SCAN+rVV10 has a magnetic state that is 5 meV an atom lower, which isn't used.", "method": "Plane-wave PAW DFT in our DFT code. rev-vdW-DF2 made the structures and vibrations, from starts that learned potentials proposed, and r²SCAN+rVV10, optB88-vdW and RPBE are single points on those structures. optB88-vdW is close kin to rev-vdW-DF2, so their agreement shows little. RPBE has no dispersion, so it binds large fragments too weakly, to the slab and to each other. A star marks what is adsorbed. Energies are electronic, with no zero-point energy unless they say so. PET-MAD ran with D3 dispersion. The slab is Al48Ti36, with its lowest 48 atoms held, in a cell of 1.37 nm² by 27.5 Å, with a dipole correction. Its k-mesh is 2×2 shifted for structures and 3×3 for energies, which are extrapolated from a Gaussian smearing of 0.2 eV. Each energy had a search for lower electronic states. rev-vdW-DF2's also tested for a magnet, and the other methods have spin only where it found one. In a bond or a structure the slab's atoms are marked (s) and the layer's (l), and z is from the slab's highest atom under the layer alone. Atoms count as bonded within 1.22 times the sum of their covalent radii plus 0.1 Å, and hollows of different stacking aren't told apart. Wavenumbers are with the slab held still, so by the reduced mass the stretch of a bond to one of its atoms is too low, by up to about half where that atom is much the lighter. The layer is held still too, so the stretch of a heavy atom's bond to one of its light atoms can be several times too low. The layer serves as the surface. Its atoms stay near their places in the lowest arrangement found in which all touch the slab, and none of the slab's moves by over about 1.8 Å. Each energy is taken against that layer alone. Whatever the equation names is added to the whole layer. Whether such a layer would form, or last at a process's temperature, isn't tested here.", "the_layer_alone_in_rev-vdW-DF2": {"copies_by_their_bonds": {"Ti to 4 Al and 1 Ti": 12, "Ti to 1 Al": 10, "Ti to 2 Al": 4}, "contacts_of_bonding_length_between_copies": {"Ti–Ti": 82}}, "known_errors": ["Against 9 binding energies of H, O and small molecules on Ru, Rh and Ir, derived from measurements, the mean absolute error was 0.33 eV (29% of the mean size) in rev-vdW-DF2, 0.49 (43%) in r²SCAN+rVV10, 0.33 (29%) in optB88-vdW and 0.29 (25%) in RPBE. In rev-vdW-DF2, all of them were too strong. RPBE's error is mostly that of NH₃ and two alkanes, which it binds too weakly or not at all. In rev-vdW-DF2, 7 differences between them of over 0.2 eV (0.61 on average) were 25% off, and 100% had the right sign. So rev-vdW-DF2 missed our pass mark (0.2 eV and 25%, with differences under 50% off and 85% right in sign). Trends between faces are barely tested. No measured case had a halogen, a precursor or a large ligand, or was on Mo or a compound.", "In all 26 whole reactions that were checked against tabulated enthalpies (of metal halides, carbonyls and RuO₄), all four methods put the way from the gaseous precursor to the film too far uphill, by a mean 1.6 to 1.9 eV a molecule (47% to 57% of the mean size). Their spread doesn't show this error, and how it's shared among the steps is unknown.", "That check is of clean faces. Among spectators only two values were checked, water's binding among O on Ru and CO's barrier to burning among O on Rh (with 0.44 of a layer, against the measured 0.5), and the mean absolute error was 0.18 eV (20% of the mean size) in rev-vdW-DF2, 0.33 (37%) in r²SCAN+rVV10, 0.18 (21%) in optB88-vdW and 0.27 (30%) in RPBE. These are too few for a pass.", "A lower arrangement may exist. A fragment that is no step's reactant has seldom had such a start.", "Of 161 random states and tops on covered faces, a search twice as long from another seed found one lower by over 0.1 eV for 29 (18%), by 1.12 eV at most, and only a higher one for 25. It found one for 1 of the 2 that had none.", "In 14 random cases with no spin in the narrower cells, VASP's r²SCAN+rVV10 gave the saddles' heights over their two ends within 0.008 eV of this program's on average (1.0% of their mean size), and 0.04 eV at worst."], "search": "The learned potential PET-MAD relaxed 112 starts, and then 96 changes to the lowest. The starts brought the free molecule down onto the layer, and as that could bond its centre to the surface, 72 more were docked. Another learned potential relaxed the lowest again, with more starts. DFT relaxed 3 of the proposed structures.", "reaction": "TiBr4(g) → TiBr4*", "its_energy_eV": {"covered": {"r²SCAN+rVV10": -7.7, "optB88-vdW": -7.04, "RPBE": -5.36, "signs": "agree"}, "clean": {"rev-vdW-DF2": -2.39, "r²SCAN+rVV10": -2.56, "optB88-vdW": -2.42, "RPBE": -1.18}}, "rise_from_the_clean_face_eV": {"r²SCAN+rVV10": -5.14, "optB88-vdW": -4.62, "RPBE": -4.17, "signs": "agree"}, "in_rev-vdW-DF2": {"bonded": "Ti to 5 Ti; Br to 2 Ti (×3); Br to 3 Ti", "bonded_on_the_clean_face": "Ti to 4 Al and 1 Ti; Br to 1 Al (×4)", "bonds_to_the_slab_Å": {"Ti1–Ti(l)": [2.68, 2.76, 2.88, 3.17, 3.29], "Br2–Ti(l)": [2.6, 2.86], "Br3–Ti(l)": [2.58, 2.81], "Br4–Ti(l)": [2.67, 2.74, 2.93], "Br5–Ti(l)": [2.6, 2.73]}, "own_bonds_Å": {"Ti1–Br2": 2.77, "Ti1–Br3": 2.64, "Ti1–Br4": 2.83, "Ti1–Br5": 2.77}, "bader_charge_e": "not given, as its basins were doubtful", "work_function_eV": {"the_layer_alone": 3.67, "with_it": 3.84}, "moment_of_the_cell_μB": 0.54, "wavenumbers_cm-1": "48 49 57 61 79 89 95 113 124 129 133 137 156 170 206", "structure_Å": "Ti1 0.00 0.00 3.56; Br2 -1.01 2.34 4.64; Br3 2.30 0.98 4.39; Br4 -2.17 -1.61 4.40; Br5 1.35 -2.30 4.31; Ti(l) 2.02 2.15 2.11; Ti(l) -1.96 2.11 2.23; Ti(l) -2.13 -0.64 1.92; Ti(l) 0.03 0.68 0.76; Ti(l) 2.18 -0.77 2.20; Ti(l) -0.23 4.56 3.01; Ti(l) -2.21 -3.45 2.13; Ti(l) -4.37 -0.82 2.97; Ti(l) 1.91 -3.68 2.17"}, "doubts": ["Some of these results are doubtful; see the notes after them."], "notes_on_the_results": {"doubts": ["TiBr4* moves distant atoms of the slab or the layer by up to 0.76 Å, so its energy may include a change of the face itself.", "TiBr4* has a moment, but r²SCAN+rVV10 would make the whole slab a magnet. So that method ran without spin, and its energy includes rev-vdW-DF2's change with spin, of -0.01 eV.", "In rev-vdW-DF2 2 of 3 starts of TiBr4* didn't stay as they were. The lowest of those became TiBr2* + 2 Br*, 1.37 eV below the given state, which may be short-lived.", "On PET-MAD 110 of 112 starts of TiBr4* broke up, so it may split as it lands. Its state is only the lowest that stayed whole."]}, "run_times": ["a search for a fragment's layers with the learned potential PET-MAD (112 atoms): 2,841 s on 16 vCPUs (AMD EPYC).", "anneals by molecular dynamics, and relaxations with a learned potential, and not DFT (110 atoms): 113 s on one shared H100.", "relaxations with a learned potential, and not DFT, 2 runs (110 to 115 atoms): 1 to 29 s each on one shared H100.", "rev-vdW-DF2 relaxation of a slab in our DFT code, 5 runs (110 to 115 atoms): 127 to 518 s each on 16 vCPUs (AMD EPYC, Intel Xeon).", "rev-vdW-DF2 single point on a slab in our DFT code, with a search for lower electronic states, 4 runs (110 to 115 atoms): 116 to 600 s each on 16 vCPUs (AMD EPYC, Intel Xeon).", "a search for a fragment's poses with the learned potential PET-MAD (115 atoms): 1,660 s on 16 vCPUs (AMD EPYC).", "r²SCAN+rVV10 single point on a slab in our DFT code, with a search for lower electronic states, 2 runs (110 to 115 atoms): 227 to 380 s each on 16 vCPUs (AMD EPYC, Intel Xeon).", "optB88-vdW single point on a slab in our DFT code, with a search for lower electronic states (110 atoms): 69 s on 16 vCPUs (AMD EPYC).", "RPBE single point on a slab in our DFT code, with a search for lower electronic states (110 atoms): 75 s on 16 vCPUs (AMD EPYC).", "rev-vdW-DF2 single point on a slab in our DFT code, with a search for lower electronic states (115 atoms): 256 s on 32 vCPUs (AMD EPYC).", "rev-vdW-DF2 force constants of an adsorbate by finite differences in our DFT code (115 atoms): 3,263 s on 16 vCPUs (Intel Xeon).", "optB88-vdW single point on a slab in our DFT code, with a search for lower electronic states (115 atoms): 218 s on 32 vCPUs (AMD EPYC).", "RPBE single point on a slab in our DFT code, with a search for lower electronic states (115 atoms): 431 s on 32 vCPUs (AMD EPYC)."]}